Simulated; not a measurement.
{"formula": "TaNbCo2", "space_group": "P2_1/m", "property": "magnetic moments under pressure", "method": {"name": "r²SCAN, from cells of slightly less and more volume with the shape and atoms relaxed, at 0 K", "program": "dft", "known_error": "In our tests of r²SCAN on three strongly magnetic metals, the net moment's fall with pressure was within 12% of the measured one in two of them, but three times too small in YFe₂, and in 29 crystals whose d ln m/d ln V was 1 or more, another meta-GGA found no magnetic order in half, and typically differed by a factor of two in the rest."}, "notes": ["The values leave out spin–orbit coupling.", "The remaining notes are on the crystal's structure and ground state.", "r²SCAN puts the magnetic metals Cr, Fe and Co too low in energy beside many of their compounds, so one that has been made can seem unstable, most of all where that element is among its competing phases.", "r²SCAN can give a metal moments that are too large, or that the real one lacks, and can choose the wrong order."], "values": {"log_moment_slope_with_log_volume": 4.36, "hydrostatic_bulk_modulus_GPa": 203}, "structure": {"cell": {"a": 4.979, "b": 4.039, "c": 5.952, "beta": 107.4}, "sites": [["Ta", "2e", 0.2159, 0.25, 0.4297], ["Nb", "2e", 0.2136, 0.25, 0.9277], ["Co", "2e", 0.6759, 0.25, 0.295], ["Co", "2e", 0.6752, 0.25, 0.7929]], "relaxed_in": "r²SCAN", "starting_structure": "a calculated one from the Alexandria database"}, "ground_state": {"method": "r²SCAN", "program": "dft", "energy_above_hull_meV_per_atom": 67, "magnetic_order": "antiferromagnetic"}, "notes_on_the_results": {"notes": ["With 2% less and more volume (steps of 0.02 in ln V), and the shape and atoms relaxed, in the same magnetic order, the pressure changes by +4.26 and −3.88 GPa, which is a bulk modulus of 203 GPa. Each 1% of volume changes a by 0.32%, b by 0.28% and c by 0.40%, and the angles too.", "The integral of the spin density's size, which is 0.55 μB per atom, changes by −8.78% when squeezed and by +8.67% when stretched, so d ln m/d ln V is 4.36."]}, "run_times": {"this_property": ["r²SCAN relaxation in a fixed cell, 9 runs (8 atoms, 756 k-points, spin-polarised): from 44 s (1 step) to 2.5 min (4 steps) on 16 vCPUs (Intel Xeon), summing to 13 min."]}}